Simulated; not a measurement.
{"formula": "AgHfGe2O7", "space_group": "C2", "property": "relaxed structure and formation energy", "method": {"name": "r²SCAN", "program": "dft", "known_error": "On oxides and halides in our tests, it missed measured formation enthalpies by 0.07 eV per atom and volumes by 1% on average. Its competing phases and elements may have used one too. Put on one zero, their energies agreed within 0.13 meV per atom in nine of ten, but about one magnetic run in fifty ended in another state."}, "notes": ["A learned potential took the relaxation's first steps, and DFT finished it. No distortion of lower symmetry was looked for, except any that an order of spins or orbitals brings, so the crystal may be unstable against one.", "The values with spin–orbit coupling rest on a further run, with no atom moved and the spins started along c. All the others leave it out.", "The hull is built from a list of measured and predicted phases of these elements, in the same method. Most of those were relaxed by a learned potential and then loosely by DFT, which in a few left the potential's cell as it was.", "In our tests the cohesive energies of 22 transition metals missed by 0.4 eV per atom on average, and a compound carries its elements' errors in proportion.", "A label such as O1 counts that element's sites, in the structure's order.", "The formation energy is relative to fcc Ag, hcp Hf, diamond Ge and O₂ molecules.", "Our list of phases has no other structure of this formula, so none was compared.", "Its gap is called direct or indirect in the zone of the magnetic cell, which is twice as large as the crystal's primitive cell and folds its bands.", "r²SCAN can choose the wrong magnetic order, or give one to a crystal that really has none."], "caution": "Some of these results are doubtful; see the notes after them.", "structure": {"cell": {"a": 6.938, "b": 8.704, "c": 4.951, "beta": 103.75}, "sites": [["Ag", "2a", 0, 0, 0], ["Hf", "2a", 0, 0.6175, 0], ["Ge", "4c", 0.2094, 0.2885, 0.4142], ["O", "2b", 0, 0.2089, 0.5], ["O", "4c", 0.107, 0.8026, 0.2749], ["O", "4c", 0.164, 0.4654, 0.2548], ["O", "4c", 0.2449, 0.6479, 0.8193]], "relaxed_in": "r²SCAN", "before_relaxation": {"source": "a calculated one from the Open Quantum Materials Database", "space_group": "C2", "cell": {"a": 6.94, "b": 8.709, "c": 4.903, "beta": 102.78}, "sites": [["Ag", "2a", 0, 0, 0], ["Hf", "2a", 0, 0.6141, 0], ["Ge", "4c", 0.2111, 0.2873, 0.4167], ["O", "2b", 0, 0.2038, 0.5], ["O", "4c", 0.1052, 0.8003, 0.2724], ["O", "4c", 0.1658, 0.4645, 0.2546], ["O", "4c", 0.2428, 0.6445, 0.8181]]}}, "values": {"formation_energy_eV_per_atom": -2.002, "energy_above_hull_meV_per_atom": 65, "cohesive_energy_eV_per_atom": 5.35, "band_gap_eV": 0.73, "gap_is_direct": false, "least_direct_gap_eV": 0.9, "density_g_per_cm3": 6.22, "volume_Å3_per_atom": 13.2, "magnetic_order": "antiferromagnetic", "kind_of_order_is_decided_in_this_method": true, "net_moment_μB_per_formula_unit": 0.0, "formation_energy_with_spin_orbit_eV_per_atom": -2.001, "band_gap_with_spin_orbit_eV": 0.7, "dimensions_of_bonding": 3, "is_polar": true, "nearest_neighbours_Å": {"Ge–O": 1.72, "Hf–O": 1.99, "Ag–O": 2.2}, "neighbours": {"Ag": "6 O (2 at 2.20, 2 at 2.21 and 2 at 2.92 Å) [2 more O at 3.07 Å]", "Hf": "6 O (2 at 1.99, 2 at 2.12 and 2 at 2.13 Å) [HfO₆ octahedron, angles 80 to 102°]", "Ge": "4 O (1 at 1.72, 2 at 1.75 and 1 at 1.76 Å) [GeO₄ tetrahedron, angles 100 to 115°]", "O1": "2 Ge at 1.75 Å (133° apart)", "O2 and O4": "1 Ge at 1.75 to 1.76 Å, 1 Hf at 2.12 to 2.13 Å and 1 Ag at 2.20 to 2.21 Å", "O3": "1 Ge at 1.72 Å, 1 Hf at 1.99 Å (Ge–O–Hf 154°) and 1 Ag at 2.92 Å"}, "shortest_distances_of_other_pairs_Å": {"Ge–Ge": 3.22, "Ag–Hf": 3.33, "Ag–Ge": 3.35, "Hf–Ge": 3.45}, "lowest_mixture_of_other_formulas": [{"formula": "HfGeO4", "space_group": "I4_1/a", "share_of_atoms": 0.545, "formation_energy_eV_per_atom": -2.828, "structure_is_from": "the Materials Project"}, {"formula": "GeO2", "space_group": "P4_2/mnm", "share_of_atoms": 0.273, "formation_energy_eV_per_atom": -1.818, "structure_is_from": "the Materials Project"}, {"formula": "AgO", "space_group": "P2_1/c", "share_of_atoms": 0.182, "formation_energy_eV_per_atom": -0.156, "structure_is_from": "the Materials Project"}], "energy_above_that_mixture_meV_per_atom": 65}, "notes_on_the_results": {"notes": ["Through its 6 O, Ag shares edges with 3 Hf, and corners with 6 Ge. Through its 6 O, Hf shares edges with 3 Ag, and corners with 6 Ge. Through its 4 O, Ge shares corners with 3 Ag, 3 Hf and 1 Ge (Ge–O–Ge 133°).", "Without a U, the gap in r²SCAN of a compound with moments on an open d shell can be several times too narrow."]}, "run_times": {"relaxation_and_ground_state": ["The learned potential PET-MAD, first guess at the structure, which DFT may not use (11 atoms): 12 s on 4 vCPUs (Intel Xeon).", "r²SCAN single point, 7 runs (11 atoms): from 14 s (147 k-points, light settings) to 26 s (160 k-points, spin-polarised, light settings) on 4 vCPUs (AMD EPYC), summing to 2.6 min.", "r²SCAN single point, 7 runs (spin-polarised): from 15 s (22 atoms, 72 k-points, light settings) to 28 s (22 atoms, 144 k-points) on 16 vCPUs (AMD EPYC), summing to 2.3 min.", "r²SCAN relaxation (11 atoms, 147 k-points, spin-polarised, 5 steps): 21 s on 16 vCPUs (AMD EPYC).", "r²SCAN single point with band energies, 4 runs (22 atoms, spin-polarised): from 16 s (40 k-points, bands at 14 k-points) to 77 s (144 k-points, bands at 149 k-points) on 16 vCPUs (AMD EPYC), summing to 3.0 min.", "r²SCAN+SOC single point with band energies (22 atoms, 40 k-points, bands at 14 k-points): 2.0 min on 16 vCPUs (AMD EPYC).", "Together these used 2.3 vCPU-hours."]}}